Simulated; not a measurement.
{"formula": "K8O3Br2", "space_group": "C2/m", "property": "relaxed structure and formation energy", "method": {"name": "r²SCAN+rVV10", "program": "dft"}, "notes": ["A learned potential took the relaxation's first steps, and DFT finished it. No distortion of lower symmetry was looked for, except any that an order of spins or orbitals brings, so the crystal may be unstable against one.", "The hull is built from a list of measured and predicted phases of these elements, in the same method. Most of those were relaxed by a learned potential and then loosely by DFT, which in a few left the potential's cell as it was.", "A label such as K1 counts that element's sites, in the structure's order.", "The formation energy is relative to bcc K, O₂ molecules and solid Br₂.", "Our list of phases has no other structure of this formula, so none was compared.", "The gap in r²SCAN+rVV10 is typically 20 to 30% too narrow, by our tests."], "structure": {"cell": {"a": 15.345, "b": 8.126, "c": 6.88, "beta": 109.58}, "sites": [["K", "4i", 0.0879, 0, 0.4009], ["K", "4i", 0.3945, 0, 0.5144], ["K", "8j", 0.0946, 0.2132, 0.8826], ["O", "2a", 0, 0, 0], ["O", "4h", 0, 0.2585, 0.5], ["Br", "4i", 0.2747, 0, 0.8353]], "relaxed_in": "r²SCAN+rVV10", "before_relaxation": {"source": "a calculated one from the Alexandria database", "space_group": "C2/m", "cell": {"a": 15.737, "b": 8.319, "c": 7.025, "beta": 109.62}, "sites": [["K", "4i", 0.0869, 0, 0.3995], ["K", "4i", 0.3997, 0, 0.5292], ["K", "8j", 0.0944, 0.2125, 0.8812], ["O", "2a", 0, 0, 0], ["O", "4h", 0, 0.2583, 0.5], ["Br", "4i", 0.276, 0, 0.8362]]}}, "values": {"formation_energy_eV_per_atom": -1.401, "energy_above_hull_meV_per_atom": 53, "cohesive_energy_eV_per_atom": 2.85, "band_gap_eV": 1.17, "gap_is_direct": false, "least_direct_gap_eV": 1.23, "density_g_per_cm3": 2.14, "volume_Å3_per_atom": 31.09, "magnetic_order": "none", "dimensions_of_bonding": 3, "is_polar": false, "nearest_neighbours_Å": {"K–O": 2.56, "K–Br": 3.26}, "neighbours": {"K1": "3 O (1 at 2.63 and 2 at 2.70 Å), 3 K (2 at 3.31 and 1 at 3.41 Å) and 1 Br at 3.38 Å [KO₃Br, with angles of 97, 98, 102 and 156°]", "K2": "2 O at 2.57 Å (100° apart), 1 K at 3.31 Å and 1 Br at 3.31 Å [KO₂Br, with angles of 100 and 122°]", "K3": "2 O at 2.56 and 2.57 Å (104° apart), 2 Br at 3.26 and 3.37 Å and 1 K at 3.31 Å [KO₂Br₂, with angles of 94 to 127°]", "O1": "6 K (4 at 2.56 and 2 at 2.63 Å)", "O2": "6 K (4 at 2.57 and 2 at 2.70 Å)", "Br": "6 K at 3.26 to 3.38 Å"}, "lowest_mixture_of_other_formulas": [{"formula": "K2O", "space_group": "Fm-3m", "share_of_atoms": 0.577, "formation_energy_eV_per_atom": -1.214, "structure_is_from": "the Materials Project"}, {"formula": "K6OBr4", "space_group": "R-3c", "share_of_atoms": 0.423, "formation_energy_eV_per_atom": -1.779, "structure_is_by_analogy": true}], "energy_above_that_mixture_meV_per_atom": 53}, "notes_on_the_results": {"notes": ["The relaxed crystal is itself among the listed phases, one from Alexandria.", "No moments survive from a start with parallel spins.", "The band gap is indirect, from the zone-boundary point k = (0.5, 0.5, 0) to Γ. The least direct gap lies at Γ. Here k is in the reciprocal axes of the conventional cell."], "on_the_method": {"known_error": "On compounds with a large volume per atom in our tests, it missed measured formation enthalpies by 0.06 eV per atom and volumes by 1.7% on average. Its competing phases and elements may have used any of our builds. Put on one zero, their energies agreed within 0.13 meV per atom in nine of ten, but about one magnetic run in fifty ended in another state."}}, "run_times": {"relaxation_and_ground_state": ["The learned potential PET-MAD, first guess at the structure, which DFT may not use (13 atoms): 11 s on 4 vCPUs (Intel Xeon).", "r²SCAN+rVV10 single point (13 atoms, 24 k-points, spin-polarised): 45 s on 4 vCPUs (Intel Xeon).", "r²SCAN+rVV10 single point (13 atoms, 120 k-points): 16 s on 16 vCPUs (Intel Xeon).", "r²SCAN+rVV10 relaxation (13 atoms, 24 k-points, 4 steps): 12 s on 16 vCPUs (Intel Xeon).", "r²SCAN+rVV10 single point with band energies, 2 runs (13 atoms, 30 k-points): 6 s (bands at 20 k-points) and 23 s (bands at 77 k-points) on 16 vCPUs (Intel Xeon).", "Together these used 19 vCPU-minutes."]}}